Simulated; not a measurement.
{"formula": "SrMg5Sb4", "space_group": "P-3m1", "property": "infrared spectrum", "method": {"name": "r²SCAN+rVV10, from the harmonic vibrations at Γ and the Born charges, with the response to a field in r²SCAN", "program": "dft", "known_error": "In our tests of r²SCAN on 200 measured infrared and Raman lines of 41 crystals, half of the frequencies were within 1.6% and nine in ten within 7%, soft ones worst, but no intensity was compared with a measurement."}, "notes": ["By symmetry, the optical modes are 4A1g + 4Eg, seen in Raman spectra alone; and 5A2u + 5Eu, seen in infrared spectra alone.", "Only a few kinds of bond are examined in naming a mode's motion, so it may also stretch others.", "The lines are at their harmonic, transverse frequencies. Stability away from Γ wasn't calculated. Intensities are areas, averaged over directions and for a mole of the formula as it's written. A relative one has the largest as 100, and is null where symmetry forbids the line. Brackets give the direction of the field that is absorbed. Only the main shares of the kinetic energy are given.", "The values leave out spin–orbit coupling.", "The remaining notes are on the crystal's structure and ground state.", "Without spin–orbit coupling, a narrow gap in r²SCAN+rVV10 of a compound of Sb, Te, Hg or Tl can be too wide as well as too narrow.", "With spin–orbit coupling a gap in r²SCAN+rVV10 is usually too narrow, so it needn't be nearer the real one than the gap without."], "structure": {"cell": {"a": 4.63, "c": 15.051}, "sites": [["Sr", "1a", 0, 0, 0], ["Mg", "1b", 0, 0, 0.5], ["Mg", "2d", "1/3", "2/3", 0.1972], ["Mg", "2d", "1/3", "2/3", 0.6722], ["Sb", "2d", "1/3", "2/3", 0.3914], ["Sb", "2d", "1/3", "2/3", 0.8648]], "relaxed_in": "r²SCAN+rVV10", "starting_structure": "a calculated one, made by putting other elements into a structure from the Materials Project or the Crystallography Open Database and relaxing it with the learned potential PET-OMat"}, "values": {"infrared_active_lines": 10, "strongest_line_cm-1": 225, "its_intensity_km_per_mol": 1379, "total_intensity_km_per_mol": 3686, "highest_polar_longitudinal_frequency_cm-1": 263, "lines": [{"frequency_cm-1": 46, "symmetry": "Eg", "relative_intensity": null, "raman_active": true, "kinetic_energy": "Sb 85%, Mg 15%"}, {"frequency_cm-1": 52, "symmetry": "Eu (⊥ c)", "relative_intensity": 2, "raman_active": false, "kinetic_energy": "Sb 62%, Mg 21%, Sr 16%"}, {"frequency_cm-1": 78, "symmetry": "Eg", "relative_intensity": null, "raman_active": true, "kinetic_energy": "Sb 90%"}, {"frequency_cm-1": 80, "symmetry": "A1g", "relative_intensity": null, "raman_active": true, "kinetic_energy": "Sb 86%"}, {"frequency_cm-1": 97, "symmetry": "A2u (∥ c)", "relative_intensity": 2, "raman_active": false, "kinetic_energy": "Sb 73%, Sr 25%"}, {"frequency_cm-1": 108, "symmetry": "Eu (⊥ c)", "relative_intensity": 37, "raman_active": false, "kinetic_energy": "Sr 63%, Mg 19%, Sb 18%"}, {"frequency_cm-1": 118, "symmetry": "Eu (⊥ c)", "relative_intensity": 37, "raman_active": false, "kinetic_energy": "Mg 68%, Sb 24%", "motion": "stretches Mg–Sb"}, {"frequency_cm-1": 123, "symmetry": "A1g", "relative_intensity": null, "raman_active": true, "kinetic_energy": "Sb 98%"}, {"frequency_cm-1": 137, "symmetry": "A2u (∥ c)", "relative_intensity": 43, "raman_active": false, "kinetic_energy": "Sr 47%, Sb 39%"}, {"frequency_cm-1": 180, "symmetry": "A2u (∥ c)", "relative_intensity": 23, "raman_active": false, "kinetic_energy": "Mg 80%", "motion": "stretches Mg–Sb"}, {"frequency_cm-1": 221, "symmetry": "A1g", "relative_intensity": null, "raman_active": true, "kinetic_energy": "Mg 98%", "motion": "stretches Mg–Sb"}, {"frequency_cm-1": 224, "symmetry": "Eg", "relative_intensity": null, "raman_active": true, "kinetic_energy": "Mg 86%", "motion": "stretches Mg–Sb"}, {"frequency_cm-1": 225, "symmetry": "Eu (⊥ c)", "relative_intensity": 100, "raman_active": false, "kinetic_energy": "Mg 85%, Sb 15%", "motion": "stretches Mg–Sb"}, {"frequency_cm-1": 228, "symmetry": "A2u (∥ c)", "relative_intensity": 3, "raman_active": false, "kinetic_energy": "Mg 93%", "motion": "stretches Mg–Sb"}, {"frequency_cm-1": 246, "symmetry": "Eg", "relative_intensity": null, "raman_active": true, "kinetic_energy": "Mg 89%", "motion": "stretches Mg–Sb"}, {"frequency_cm-1": 246, "symmetry": "Eu (⊥ c)", "relative_intensity": 9, "raman_active": false, "kinetic_energy": "Mg 89%", "motion": "stretches Mg–Sb"}, {"frequency_cm-1": 249, "symmetry": "A2u (∥ c)", "relative_intensity": 11, "raman_active": false, "kinetic_energy": "Mg 93%", "motion": "stretches Mg–Sb"}, {"frequency_cm-1": 257, "symmetry": "A1g", "relative_intensity": null, "raman_active": true, "kinetic_energy": "Mg 86%", "motion": "stretches Mg–Sb"}]}, "ground_state": {"method": "r²SCAN+rVV10", "program": "dft", "energy_above_hull_meV_per_atom": 8, "magnetic_order": "none"}, "notes_on_the_results": {"notes": ["The Born charges, as means over directions and each element's atoms, are 2.58 for Sr, 1.98 for Mg and −3.12 for Sb. A line's dipole needn't follow from the mean Born charges, since their principal values run from 2.20 to 3.35 for Sr and from 1.52 to 3.08 for Mg."]}, "run_times": {"this_property": ["r²SCAN+rVV10 finite-difference Γ-point phonons with their ground state (10 atoms, 72 k-points): 2.0 min on 4 vCPUs (Intel Xeon 6975P-C).", "r²SCAN DFPT permittivity and Born charges with their ground state (10 atoms, 72 k-points, 400-point k-mesh for the density and further k-points of its own for the field's response): 54 s on 16 vCPUs (AMD EPYC).", "Together these used 22 vCPU-minutes."]}}